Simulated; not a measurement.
{"formula": "C19H17N", "space_group": "P2_1", "property": "refractive index and optical absorption", "method": {"name": "r²SCAN+rVV10 by independent particles, moved to HSE06's gap, without excitons, local fields, phonons or spin–orbit coupling", "program": "dft", "known_error": "In our tests on three crystals of molecules or rare-gas atoms the refractive index was 6 to 9% too high, partly because their relaxed cells are denser than the measured ones."}, "notes": ["Local fields, which are strong in a molecule or a molecular ion, would lower the index most along its bonds, and can halve the birefringence.", "The onsets rest on HSE06's gap, which is too narrow in such crystals, and leave out excitons, which lower a real edge and so take back much of that error, or reverse it. In our two tests, that gap lay 0.3 and 0.4 eV above the measured edge of absorption.", "Coordinates of k are in the reciprocal axes of the conventional cell.", "The remaining notes are on the crystal's structure and ground state.", "In a crystal of molecules, the gap in r²SCAN+rVV10 was typically 35 to 45% narrower than by G₀W₀ in our tests."], "structure": {"cell": {"a": 7.96, "b": 7.621, "c": 11.265, "beta": 97.21}, "sites": [["C", "2a", 0.0474, 0, 0.3981], ["C", "2a", 0.0558, 0.8514, 0.321], ["C", "2a", 0.0954, 0.2982, 0.75], ["C", "2a", 0.1088, 0.588, 0.6002], ["C", "2a", 0.1069, 0.9124, -0.0002], ["C", "2a", 0.1521, 0.8532, 0.8911], ["C", "2a", 0.1729, 0.4415, 0.3157], ["C", "2a", 0.1943, 0.0543, 0.473], ["C", "2a", 0.2145, 0.7645, 0.3193], ["C", "2a", 0.2456, 0.3856, 0.7454], ["C", "2a", 0.2165, 0.0208, 0.0726], ["C", "2a", 0.2253, 0.6, 0.2452], ["C", "2a", 0.2527, 0.5316, 0.6695], ["C", "2a", 0.3028, 0.9074, 0.8533], ["C", "2a", 0.3449, 0.9683, 0.4694], ["C", "2a", 0.3549, 0.8255, 0.3913], ["C", "2a", 0.3713, 0.0688, 0.0374], ["C", "2a", 0.4145, 0.0149, 0.9265], ["C", "2a", 0.422, 0.5651, 0.1104], ["H", "2a", -0.0122, 0.8718, 0.0286], ["H", "2a", 0.0432, 0.4549, 0.3366], ["H", "2a", 0.0702, 0.7642, 0.8357], ["H", "2a", 0.0944, 0.1852, 0.8081], ["H", "2a", 0.113, 0.7003, 0.5415], ["H", "2a", 0.1394, 0.6123, 0.1613], ["H", "2a", 0.1831, 0.3211, 0.2647], ["H", "2a", 0.1832, 0.0639, 0.1583], ["H", "2a", 0.1853, 0.1642, 0.5332], ["H", "2a", 0.257, 0.4301, 0.3996], ["H", "2a", 0.3597, 0.3403, 0.7993], ["H", "2a", 0.3376, 0.8658, 0.7677], ["H", "2a", 0.3723, 0.598, 0.6653], ["H", "2a", 0.3218, 0.6005, 0.0378], ["H", "2a", 0.457, 1.0083, 0.5279], ["H", "2a", 0.4591, 0.1498, 0.0951], ["H", "2a", 0.4754, 0.7609, 0.3879], ["N", "2a", 0.3969, 0.5659, 0.2196]], "relaxed_in": "r²SCAN+rVV10", "starting_structure": "a measured one from the Crystallography Open Database"}, "values": {"refractive_index_at_long_wavelengths": 1.84, "electronic_permittivity": 3.37, "refractive_index_at_589_nm": 1.91, "refractive_index_at_589_nm_by_polarisation": {"along b": 1.77, "nearly perpendicular to the ab plane": 1.86, "at 3° from a": 2.07}, "birefringence_at_long_wavelengths": 0.258, "birefringence_at_589_nm": 0.302, "abbe_number": 16, "onset_of_direct_absorption_at_1_per_μm_eV": 3.78, "onset_above_band_gap_eV": 0.13, "onset_of_direct_absorption_at_10_per_μm_eV": 3.91, "direct_absorption_at_589_nm_per_μm": 0, "efficiency_of_an_ideal_solar_cell_0.5_μm_thick_by_direct_absorption_percent": 0.4}, "ground_state": {"method": "r²SCAN+rVV10", "program": "dft", "energy_above_hull_meV_per_atom": 158, "magnetic_order": "none"}, "notes_on_the_results": {"notes": ["Every transition is moved up by 0.74 eV, which makes the least direct gap 3.66 eV, as in HSE06. That is also its band gap, to within 0.02 eV.", "The transition across r²SCAN+rVV10's least direct gap, at the zone-boundary point k = (0.5, 0, −0.5), is forbidden or nearly so: its Kane energy 2|p|²/m is under 0.01 eV. The first transition at that point whose mean Kane energy is 1 eV or more lies 1.01 eV higher.", "The polarisations' onsets lie close together: their spread, from where one reaches 1 per μm to where all do, is 0.06 eV.", "Up to 11 eV, the mean ε₂, smoothed by 0.1 eV, has peaks of 7.8 at 5.1 eV, 2.9 at 5.8 eV and 2.1 at 7.5 eV.", "The remaining notes are on the crystal's structure and ground state.", "Its volume ends 8% smaller than in the measured structure from which it began. The calculation leaves out thermal and zero-point expansion."]}, "run_times": {"this_property": ["HSE06 single point with band energies (74 atoms, 18 k-points, bands at 7 k-points): 69 s on 32 vCPUs (Intel Xeon).", "r²SCAN+rVV10 single point with independent-particle optics (74 atoms, 24 k-points, 268 bands, k·p interpolation between the k-points): 62 s on 16 vCPUs (AMD EPYC).", "r²SCAN+rVV10 single point with independent-particle optics (74 atoms, 24 k-points, 1 k-point for the optics, 101 empty bands): 34 s on 16 vCPUs (AMD EPYC).", "Together these used 62 vCPU-minutes."]}}